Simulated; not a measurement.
{"formula": "NH4SbCl6", "space_group": "C2/c", "property": "relaxed structure and formation energy", "method": {"name": "r²SCAN+rVV10", "program": "dft", "known_error": "On molecular and organic crystals with hydrogen in our tests, none with a Hubbard U, it put 14 formation energies 0.1 eV per atom below their measured enthalpies, and made volumes 5% too small, on average. Its competing phases and elements may have used any of our builds. Put on one zero, their energies agreed within 0.13 meV per atom in nine of ten, but about one magnetic run in fifty ended in another state."}, "notes": ["The values with spin–orbit coupling rest on a further run, with no atom moved. All the others leave it out.", "The hull is built from a list of measured and predicted phases of these elements, in the same method. Most of those were relaxed by a learned potential and then loosely by DFT, which in a few left the potential's cell as it was.", "The formation energy leaves out zero-point energy, which matters with so much hydrogen, and in our tests those of compounds rich in N–H bonds lay 0.06 to 0.19 eV per atom below their measured enthalpies.", "The cohesive energy is relative to free atoms, and not to free molecules.", "A label such as H1 counts that element's sites, in the structure's order.", "Our list of phases has no other structure of this formula, so none was compared.", "In a crystal of molecules, the gap in r²SCAN+rVV10 was typically 35 to 45% narrower than by G₀W₀ in our tests."], "structure": {"cell": {"a": 11.952, "b": 6.213, "c": 11.878, "beta": 99.92}, "sites": [["N", "4e", 0, 0.0964, 0.25], ["H", "8f", 0.0261, 0.0007, 0.3198], ["H", "8f", 0.0663, 0.1911, 0.2347], ["Sb", "4c", 0.25, 0.25, 0], ["Cl", "8f", 0.0785, 0.3907, 0.8902], ["Cl", "8f", 0.1475, 0.0651, 0.5345], ["Cl", "8f", 0.2052, 0.4135, 0.1695]], "relaxed_in": "r²SCAN+rVV10", "before_relaxation": {"source": "a measured one from the Crystallography Open Database", "space_group": "C2/c", "cell": {"a": 11.997, "b": 6.275, "c": 12.023, "beta": 101.64}, "sites": [["N", "4e", 0, 0.1045, 0.25], ["H", "8f", 0.0131, 0.0173, 0.318], ["H", "8f", 0.0617, 0.2052, 0.2728], ["Sb", "4c", 0.25, 0.25, 0], ["Cl", "8f", 0.0785, 0.3892, 0.8906], ["Cl", "8f", 0.1493, 0.0577, 0.536], ["Cl", "8f", 0.2104, 0.4136, 0.165]]}}, "values": {"formation_energy_eV_per_atom": -0.856, "energy_above_hull_meV_per_atom": 0, "cohesive_energy_eV_per_atom": 2.92, "band_gap_eV": 2.5, "gap_is_direct": true, "least_direct_gap_eV": 2.5, "density_g_per_cm3": 2.69, "volume_Å3_per_atom": 18.1, "magnetic_order": "none", "formation_energy_with_spin_orbit_eV_per_atom": -0.853, "band_gap_with_spin_orbit_eV": 2.5, "least_direct_gap_with_spin_orbit_eV": 2.5, "dimensions_of_bonding": 0, "is_polar": false, "nearest_neighbours_Å": {"N–H": 1.02, "Sb–Cl": 2.38, "H–Cl": 2.39}, "neighbours": {"N": "4 H (2 at 1.02 and 2 at 1.03 Å)", "H1": "1 N at 1.02 Å, facing 1 Cl at 2.61 Å (N–H···Cl 145°)", "H2": "1 N at 1.03 Å, facing 1 Cl at 2.39 Å (N–H···Cl 171°)", "Sb": "6 Cl (2 at 2.38 and 4 at 2.40 Å) [SbCl₆ octahedron]", "Cl1 and Cl2": "1 Sb at 2.38 to 2.40 Å", "Cl3": "1 H at 2.39 Å (bonded to another atom) and 1 Sb at 2.40 Å"}, "lowest_mixture_of_other_formulas": [{"formula": "SbCl5", "space_group": "P2_1/c", "share_of_atoms": 0.5, "formation_energy_eV_per_atom": -0.907, "structure_is_from": "the Materials Project"}, {"formula": "NH4Cl", "space_group": "P-43m", "share_of_atoms": 0.5, "formation_energy_eV_per_atom": -0.706, "structure_is_from": "the Materials Project"}], "energy_above_that_mixture_meV_per_atom": -49}, "measured": ["Measured at an unlisted temperature: a = 11.997 Å, b = 6.275 Å, c = 12.023 Å and β = 101.64° (Lau et al., Zeitschrift für anorganische und allgemeine Chemie 629, 473, 2003; COD 1534440). The relaxed volume is 2.0% smaller. In the measured cell, the relaxed fractional coordinates put every atom but H within 0.09 Å of its measured place, and every H within 0.49 Å. A measured place of H is often rough, above all where it was found with X-rays, which hardly see H and put it too near the atom that it is bonded to.", "Measured: volume 18.47 Å³/atom (diffraction)."], "notes_on_the_results": {"notes": ["DFT reaches this structure both by itself and after a learned potential has taken the relaxation's first steps. No distortion of lower symmetry was looked for, except any that an order of spins or orbitals brings, so the crystal may be unstable against one.", "The strongest bonds, judged by their lengths, form separate SbCl₆ and NH₄ groups, and the shortest contact between those is H–Cl at 2.39 Å. Between atoms other than H it is N–Cl at 3.41 Å.", "The formation energy is relative to N₂ molecules, H₂ molecules, rhombohedral Sb and Cl₂ molecules.", "No moments survive from a start with parallel spins.", "The band gap is direct, at Γ."]}, "run_times": {"relaxation_and_ground_state": ["r²SCAN+rVV10 single point, 2 runs (24 atoms, 24 k-points, spin-polarised): 7 to 8 s each on 16 vCPUs (AMD EPYC).", "r²SCAN+rVV10 single point (24 atoms, 16 k-points): 7 s on 4 vCPUs (AMD EPYC).", "r²SCAN+rVV10 relaxation, 3 runs (24 atoms): from 9 s (100 k-points, 2 steps) to 11 s (24 k-points, 8 steps) on 16 vCPUs (AMD EPYC), summing to 30 s.", "r²SCAN+rVV10 single point with band energies, 2 runs (24 atoms, 24 k-points): 5 s (bands at 5 k-points) and 11 s (bands at 78 k-points) on 16 vCPUs (AMD EPYC).", "r²SCAN+rVV10+SOC single point with band energies (24 atoms, 16 k-points, bands at 9 k-points): 14 s on 16 vCPUs (AMD EPYC).", "Together these used 20 vCPU-minutes."]}}